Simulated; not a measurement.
{"property": "XPS core-level shifts at a defect", "host": "rutile GeO₂", "formula": "GeO2", "space_group": "P4_2/mnm", "defect": "Al on a site of Ge next to an interstitial H", "symbol": "Al_Ge–H_i(0)", "charge": 0, "series": ["Core-level shifts of Al in rutile GeO₂", "Core-level shifts of the host's atoms around a guest on a site of Ge next to an interstitial H in rutile GeO₂"], "method": "Every value is calculated by DFT, and not measured, in the plane-wave PAW program VASP 6.6.1. The cell has 144 sites, on a lattice from r²SCAN in our DFT code, with one mean-value k-point, a cutoff of 410 eV, a finer grid for the density than usual and the PAW files Al_GW, Ge_d_GW, H and O. The start is the lowest state of this charge in an earlier search of many sites, shapes and spins, in r²SCAN and HSE06. Its relaxation is in the meta-GGA r²SCAN, as a closed shell. That state's bonds, charges and core levels are used to choose at most three atoms, within 5.5 Å of the defect. On that structure, r²SCAN, the screened hybrid HSE06 and the GGA PBEsol give each one's binding energy as the difference of two total energies (ΔSCF), without and with a whole core hole. Its electron leaves the cell, the valence electrons relax, and the atoms and the other core electrons are held. The hole has no spin, and there is no spin–orbit coupling. Such an energy holds a constant of the PAW file, so only its shift is given, from a reference in the same supercell. Our own code aligns each cell with the perfect one by its far atoms' core levels, and takes out the potential of a charged defect's images, as Kumagai and Oba's point charges (Phys. Rev. B 89, 195205) in the crystal's calculated static permittivity. Bader charges are from critic2, with the smooth valence density summed in the whole density's basins, so they can differ from all-electron ones. The warm-ups start from neutral atoms' density, which in a charged cell draws a harmless warning from VASP's mixer (BRMIX).", "definitions": "A positive shift is to a higher binding energy. It's that between two peaks of one sample, with one Fermi level, in the limit of few defects. A defect that moves the Fermi level also moves all the peaks together, which isn't counted. A charged defect's own potential is counted, with no screening by free carriers or by a nearby defect of the other sign. The initial-state part is from the Kohn–Sham core level in the ground state, and the screening part is the rest, which is negative where the electrons screen the hole better than at the reference. The final state is the one that an SCF with a closed shell reached, and there are no satellites, widths or intensities. Few atoms lie beside a dilute defect, so a shift doesn't show that its peak could be seen. A small v is a vacancy.", "lab_check": "This method missed its lab check, whose mark was a mean miss of 25%. On 36 shifts of a host's atom with one or two known bonds changed, r²SCAN's mean miss was 0.63 eV, or 56% of the measured shifts' mean size (59% in HSE06 and 52% in PBEsol). Of the 34 that were measured at 0.3 eV or more, it gave 33 the right sign and 1 almost no shift, but it gave the smaller shift of Si–H in silicon the wrong sign. All are lines of O, C, Si, Ge or As, so no metal's line was checked, and none was measured at a lone defect in a bulk crystal. They are of the same bond at a surface, at an interface or in a film, where its strain, screening and charge differ. Our shift was too large in 13 of the 14 where our defect was charged (mostly O–H), and too small in 15 of the 22 where it was neutral. On 6 shifts between two forms of a guest, mostly in heavily doped or implanted samples, r²SCAN's mean miss was 2.55 eV (89%), with every sign right. Most of that miss is from two shifts in SiO₂ between forms of opposite charge, which it made about 2.5 times too large.", "known_error": "In our tests in r²SCAN, a cell about twice as large moved 35 shifts at 16 charged defects by a mean 0.02 eV (1.5% of their mean size) and at most 0.08, and 12 shifts at 6 neutral ones by a mean 0.04 eV (6%) and at most 0.15, at a deep defect in silicon. A cutoff of 600 eV with harder PAW files for the light elements moved 20 shifts by a mean 0.01 eV (0.7%). Like atoms' core levels in the perfect cells differ by up to 0.04 eV, and mostly by under 0.01, so a shift of under 0.1 eV means little. Searching 61 defects again, with three times the random moves, found a lower state at 7 of their 183 stable charges (4%).", "notes": ["H has no core level.", "In our tests on a few gas molecules, the frozen core of this PAW file for Al put two Al 2p shifts a mean 0.15 eV (12%) off all-electron ΔSCF's in PySCF."], "lines": [{"line": "Al 2p", "atom": "Al1", "which": "the defect's own Al", "neighbours_in_r²SCAN": "6 O at 1.82 to 1.99 Å", "Bader_charge_in_r²SCAN_e": 2.53, "against": "the line of Al_Ge(-1) in the same crystal", "shift_eV": {"r²SCAN": 0.59, "HSE06": 0.6, "PBEsol": 0.56}, "agreement_between_methods": "The three methods agree on the sign. They span 0.04 eV, or 7% of their mean size.", "parts_in_r²SCAN_eV": {"initial_state": 0.59, "screening": 0.0}, "alignment_and_images_included_in_r²SCAN_eV": 0.29, "reference_sites_in_r²SCAN": [{"neighbours": "6 O at 1.88 to 1.92 Å", "Bader_charge_e": 2.54}]}, {"line": "O 1s", "atom": "O3", "which": "an O that is bonded to H, and is on or near a site of its own, 1.0 Å from the nearest part of the defect", "neighbours_in_r²SCAN": "1 H at 0.99 Å, 1 Al at 1.99 Å and 2 Ge at 1.99 to 2.03 Å", "Bader_charge_in_r²SCAN_e": -1.36, "against": "the line of O in the perfect crystal", "shift_eV": {"r²SCAN": 1.77, "HSE06": 1.75, "PBEsol": 1.62}, "agreement_between_methods": "The three methods agree on the sign. They span 0.15 eV, or 9% of their mean size.", "parts_in_r²SCAN_eV": {"initial_state": 1.32, "screening": 0.45}, "alignment_and_images_included_in_r²SCAN_eV": 0.03, "reference_sites_in_r²SCAN": [{"neighbours": "3 Ge at 1.88 to 1.91 Å", "Bader_charge_e": -1.29}]}, {"line": "O 1s", "atom": "O6", "which": "of the O at and around the defect, the one with the largest negative initial-state shift, which is on or near a site of its own, 1.9 Å from the nearest part of the defect", "neighbours_in_r²SCAN": "2 Ge at 1.86 to 1.87 Å and 1 Al at 1.88 Å", "Bader_charge_in_r²SCAN_e": -1.39, "against": "the line of O in the perfect crystal", "shift_eV": {"r²SCAN": -0.41, "HSE06": -0.43, "PBEsol": -0.39}, "agreement_between_methods": "The three methods agree on the sign. They span 0.04 eV, or 10% of their mean size.", "parts_in_r²SCAN_eV": {"initial_state": -0.61, "screening": 0.2}, "alignment_and_images_included_in_r²SCAN_eV": 0.03, "reference_sites_in_r²SCAN": [{"neighbours": "3 Ge at 1.88 to 1.91 Å", "Bader_charge_e": -1.29}]}], "structure_in_r²SCAN": {"shape": "One Al lies on a 6-fold site of Ge, with 6 O at 1.82 to 1.99 Å and 1 H at 2.34 Å. One H lies between the sites, with 1 O at 0.99 Å. Those two atoms are 2.34 Å apart.", "largest_force_eV_per_Å": 0.03, "triplet_above_the_closed_shell_at_this_structure_and_k_point_eV": 3.31, "nearest_and_most_shifted_atoms": {"columns": "atom, x, y and z (Å from the defect's middle), Bader charge (e), and initial-state shift (eV; Al 2p, Ge 2p and O 1s) from its own site in the perfect crystal, or for one of the defect's own atoms from its reference", "rows": ["Al1 0.092 0.908 0.728 +2.53 +0.59", "H2 -0.092 -0.908 -0.728 +0.66 –", "O3 -0.715 -0.144 -0.752 -1.36 +1.32", "O4 0.919 1.721 2.138 -1.40 -0.59", "O5 0.899 1.707 -0.760 -1.38 -0.39", "O6 -0.795 -0.010 2.105 -1.39 -0.61", "O7 -1.304 2.175 0.665 -1.37 -0.42", "O8 1.419 -0.493 0.664 -1.37 -0.42", "O9 0.864 -2.644 -0.760 -1.30 +0.19", "O10 1.415 -0.485 -2.186 -1.30 +0.07", "Ge11 -2.289 -1.432 -0.756 +2.57 +0.24", "O12 -1.328 -2.225 0.661 -1.29 +0.07", "O13 -1.330 -2.226 -2.180 -1.29 +0.09", "Ge14 0.112 0.917 -2.222 +2.57 +0.19", "Ge15 2.318 -1.343 -0.743 +2.57 +0.01", "Ge16 0.050 0.844 3.527 +2.59 -0.20", "O17 -3.558 -2.740 -0.757 -1.30 +0.25"]}, "references": {"Al_Ge(-1)": "One Al lies on a 6-fold site of Ge, with 6 O at 1.88 to 1.92 Å."}, "primitive_cell_Å": ["0.0000 0.0000 2.8701", "4.4116 0.0000 0.0000", "0.0000 4.4116 0.0000"], "supercell_matrix": [[3, 0, 2], [-3, 2, 0], [-3, 0, 2]], "nearest_image_Å": 12.3}, "run_times": ["r²SCAN relaxation in VASP, with core levels and a triplet's single point, 2 runs (144 to 145 atoms): 725 to 1,100 s each on 16 vCPUs (AMD EPYC, Intel Xeon).", "r²SCAN relaxation of the perfect cell in VASP, with core levels (144 atoms): 446 s on 16 vCPUs (AMD EPYC).", "r²SCAN single point in VASP, and its Bader charges in critic2, 3 runs (144 to 145 atoms): 378 to 471 s each on 16 vCPUs (AMD EPYC).", "r²SCAN single points without a core hole and with each, in VASP, from a semilocal warm-up, 3 runs (144 to 145 atoms): 425 to 1,035 s each on 16 vCPUs (AMD EPYC, Intel Xeon).", "HSE06 single point without a core hole, in VASP, from a semilocal warm-up, 3 runs (144 to 145 atoms): 1,272 to 1,376 s each on 16 vCPUs (AMD EPYC).", "HSE06 single point with a core hole, in VASP, from a semilocal warm-up, 5 runs (144 to 145 atoms): 1,041 to 1,584 s each on 16 vCPUs (AMD EPYC, Intel Xeon).", "PBEsol single points without a core hole and with each, in VASP, from a semilocal warm-up, 3 runs (144 to 145 atoms): 307 to 711 s each on 16 vCPUs (AMD EPYC, Intel Xeon).", "PBEsol single point without a core hole, in VASP, from a semilocal warm-up (144 atoms): 263 s on 16 vCPUs (AMD EPYC)."]}